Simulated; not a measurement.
{"formula": "LaAuO2", "space_group": "P6_3/mmc", "property": "effective masses", "method": {"name": "r²SCAN without spin–orbit coupling or phonons, as the bare bands' conductivity masses, averaged over each edge's carriers at 300 K", "program": "The DFT code and BoltzTraP2 26.3.1", "known_error": "In our tests against HSE06 with spin–orbit coupling, r²SCAN's mean masses were 8% off for the electrons of 12 semiconductors and 13% off for the holes of nine, which were mostly too light."}, "notes": ["A carrier's mass is the harmonic mean over directions.", "The distance to the next band is the least at one k-point, among the states within 0.1 eV of the edge.", "Spin–orbit coupling on its heavy atoms can change the masses markedly.", "The remaining notes are on the crystal's structure and ground state.", "In our tests on compounds of Rh, Ir, Pd, Pt or Au with oxygen or a halogen, the gap in r²SCAN was typically 30 to 50% narrower than HSE06's, which may itself be too wide.", "With spin–orbit coupling a gap in r²SCAN is usually too narrow, so it needn't be nearer the real one than the gap without."], "structure": {"cell": {"a": 3.882, "c": 11.889}, "sites": [["La", "2a", 0, 0, 0], ["Au", "2c", "1/3", "2/3", 0.25], ["O", "4f", "1/3", "2/3", 0.0817]], "relaxed_in": "r²SCAN", "starting_structure": "a calculated one from the Materials Project"}, "values": {"electron_mass_mₑ": 0.51, "electron_masses_by_direction_mₑ": {"in the ab plane": 0.4, "along c": 1.2}, "electron_density_of_states_mass_mₑ": 1.3, "effective_density_of_conduction_states_at_300_K_per_cm3": 3.9e+19, "conduction_bottom_at": "M", "distance_to_the_next_conduction_band_eV": 0.27, "hole_mass_mₑ": 1.9, "hole_masses_by_direction_mₑ": {"in the ab plane": 9.4, "along c": 0.75}, "hole_density_of_states_mass_mₑ": 6.1, "effective_density_of_valence_states_at_300_K_per_cm3": 3.8e+20, "valence_top_at": "Γ", "distance_to_the_next_valence_band_eV": 0.0}, "ground_state": {"method": "r²SCAN", "program": "dft", "energy_above_hull_meV_per_atom": 62, "magnetic_order": "none"}, "notes_on_the_results": {"notes": ["Two bands meet at the valence top, to within 5 meV."]}, "run_times": {"this_property": ["r²SCAN single point with band energies, 2 runs (8 atoms, 72 k-points): 11 s (bands at 48 k-points) and 11 s (bands at 41 k-points) on 4 vCPUs (AMD EPYC).", "r²SCAN single point with band energies, 4 runs (8 atoms, 72 k-points): from 6 s (bands at 250 k-points) to 8 s (bands at 320 k-points) on 16 vCPUs (AMD EPYC), summing to 30 s.", "BoltzTraP2, band interpolation and Boltzmann transport (8 atoms, 7 bands, 543 irreducible k-points): 53 s on 4 vCPUs (AMD EPYC).", "Together these used 13 vCPU-minutes."]}}